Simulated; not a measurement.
{"step": "COOH* → CO2* + H*", "covered_by": "CO*, 12 in the cell, or 8.9 a nm²", "face": "Ru(10-15)", "about": "Part of a network of reactions for the thermal atomic layer deposition of Ru on itself. The slab was cut from the crystal at rev-vdW-DF2's lattice (a = 2.711, c = 4.276 Å), and is 7.2 Å thick, with its lowest 50% of atoms held. It has narrow (0001) terraces, between steps of both close-packed sorts. In rev-vdW-DF2's tests of this slab with Cl, CO and an adatom, a finer k-mesh than the energies' moved an energy of adsorption by up to 0.01 eV (0.6%), a wider cell (where the site was the same) by 0.01 eV (0.6%), and more held layers by 0.13 eV (7.0%), where the percentages are of those energies' mean size.", "method": "Plane-wave PAW DFT in our DFT code. rev-vdW-DF2 made the structures and vibrations, from starts that learned potentials proposed, and r²SCAN+rVV10, optB88-vdW and RPBE are single points on those structures. optB88-vdW is close kin to rev-vdW-DF2, so their agreement shows little. RPBE has no dispersion, so it binds large fragments too weakly, to the slab and to each other. A star marks what is adsorbed. Energies are electronic, with no zero-point energy unless they say so. PET-MAD ran with D3 dispersion. The slab is Ru80, with its lowest 40 atoms held, in a cell of 1.35 nm² by 22.5 Å, with a dipole correction. Its k-mesh is 2×2 shifted for structures and 3×3 for energies, which are extrapolated from a Gaussian smearing of 0.2 eV. Each energy had a search for lower electronic states. rev-vdW-DF2's also tested for a magnet, and the other methods have spin only where it found one. In a bond or a structure the slab's atoms are marked (s) and the layer's (l), and z is from the slab's highest atom under the layer alone. Atoms count as bonded within 1.22 times the sum of their covalent radii plus 0.1 Å, and hollows of different stacking aren't told apart. Wavenumbers are with the slab held still, so by the reduced mass the stretch of a bond to one of its atoms is too low, by up to about half where that atom is much the lighter. The layer is held still too, so the stretch of a heavy atom's bond to one of its light atoms can be several times too low. The layer's copies are spectators, and whatever the equation names is added to them. Every structure has that same count, which stay whole on the slab but are arranged anew, and its energy is taken against the layer alone, as its own search arranged it, which needn't be the lowest way. What is added can squeeze the spectators into the rest of a small cell, which can cost more than on a wide face at this coverage. Only a metal atom that is added, bare or in a complex, may bond to spectators, and not if one of its ligands is their like. Any other bond to one counts as another species, and so as another step. Whether such a layer would form, or last at a process's temperature, isn't tested here. Each reactant and product is at its lowest found, in a cell of its own with the whole layer.", "the_layer_alone_in_rev-vdW-DF2": {"copies_by_their_bonds": {"C to 2 Ru": 8, "C to 1 Ru": 4}}, "search": "The learned potential PET-MAD began 18 scans and 40 guesses with the bonds half made, tried tops in 80 further arrangements of the spectators, and refined the lowest. DFT tried 3 of its lowest paths, and a lower one may exist. Moves between sites, of the spectators too, are taken to be faster than the step.", "known_errors": ["Against 15 barriers of small molecules on Ru, Rh, Ir and NiAl, derived from measurements (three are those of functionals that match molecular beams, one of them RPBE), the mean absolute error was 0.41 eV (46% of the mean size) in rev-vdW-DF2, 0.50 (55%) in r²SCAN+rVV10, 0.35 (39%) in optB88-vdW and 0.16 (18%) in RPBE. On average rev-vdW-DF2 put the 7 from the gas 0.56 eV (77%) too low, the 5 splittings on the surface 0.29 eV (31%) too low and the 3 recombinations 0.28 eV (22%) too high. In rev-vdW-DF2, 29 differences between them of over 0.2 eV (0.87 on average) were 58% off, and 86% had the right sign. So rev-vdW-DF2 missed our pass mark (0.2 eV and 25%, with differences under 50% off and 85% right in sign). RPBE met it. Trends between faces are barely tested. No measured case had a halogen, a precursor or a large ligand, or was on Mo or a silicide.", "That check is of clean faces. Among spectators only two values were checked, water's binding among O on Ru and CO's barrier to burning among O on Rh (with 0.44 of a layer, against the measured 0.5), and the mean absolute error was 0.18 eV (20% of the mean size) in rev-vdW-DF2, 0.33 (37%) in r²SCAN+rVV10, 0.18 (21%) in optB88-vdW and 0.27 (30%) in RPBE. These are too few for a pass.", "A lower arrangement may exist. A fragment that is no step's reactant has seldom had such a start.", "Of 161 random states and tops on covered faces, a search twice as long from another seed found one lower by over 0.1 eV for 29 (18%), by 1.12 eV at most, and only a higher one for 25. It found one for 1 of the 2 that had none.", "In 14 random cases with no spin in the narrower cells, VASP's r²SCAN+rVV10 gave the saddles' heights over their two ends within 0.008 eV of this program's on average (1.0% of their mean size), and 0.04 eV at worst."], "outcome": "The top is a saddle that was converged on DFT's forces, with a negative curvature along its mode. DFT relaxations from its two sides gave the structures before and after it. Those could stop at 0.05 eV/Å, so either may be a shelf and no true minimum.", "top_above_the_reactants_eV": {"covered": {"rev-vdW-DF2": 0.9, "r²SCAN+rVV10": 0.88, "optB88-vdW": 1.17, "RPBE": 1.61, "range": "0.73 eV, 64% of their mean size (0.29 eV without RPBE)"}, "clean": {"rev-vdW-DF2": 0.75, "r²SCAN+rVV10": 0.75, "optB88-vdW": 0.8, "RPBE": 1.05}}, "top_above_the_products_eV": {"covered": {"rev-vdW-DF2": 1.07, "r²SCAN+rVV10": 1.11, "optB88-vdW": 1.22, "RPBE": 1.42, "range": "0.35 eV, 29% of their mean size (0.15 eV without RPBE)"}, "clean": {"rev-vdW-DF2": 1.36, "r²SCAN+rVV10": 1.53, "optB88-vdW": 1.37, "RPBE": 1.23}}, "reaction_energy_eV": {"covered": {"rev-vdW-DF2": -0.17, "r²SCAN+rVV10": -0.23, "optB88-vdW": -0.05, "RPBE": 0.19, "range": "0.42 eV, 263% of their mean size (0.18 eV without RPBE)", "signs": "differ, but only by RPBE's"}, "clean": {"rev-vdW-DF2": -0.62, "r²SCAN+rVV10": -0.78, "optB88-vdW": -0.56, "RPBE": -0.18}}, "rise_of_the_top_from_the_clean_face_eV": {"rev-vdW-DF2": 0.74, "r²SCAN+rVV10": 0.62, "optB88-vdW": 0.94, "RPBE": 1.71, "range": "1.09 eV, 109% of their mean size (0.32 eV without RPBE)", "signs": "agree"}, "rates": {"about": "By transition-state theory, at kT/h over the highest in free energy of the top and the two sides, with no tunnelling, diffusion or count of equivalent paths. Where two fragments meet, a constant is per site, and is to be multiplied by both coverages. The adsorbate's atoms vibrate harmonically on a rigid slab, with imaginary modes and those under 50 cm⁻¹ raised to that, which understates the entropy of what is loosely bound. They leave out the layer's own vibrations and the entropy of its arrangements.", "°C": [200, 300, 400], "forward": {"rev-vdW-DF2_zero_point_change_to_the_top_eV": -0.21, "rev-vdW-DF2_prefactor_over_the_top_at_300_°C_per_s": "2.5e+12", "log10_rate_constant_per_s": {"rev-vdW-DF2": [5.0, 6.3, 7.3], "r²SCAN+rVV10": [5.2, 6.5, 7.4], "optB88-vdW": [2.1, 4.0, 5.3], "RPBE": [-2.6, 0.1, 2.0], "range": [7.8, 6.4, 5.4], "range_without_RPBE": [3.1, 2.5, 2.1]}}, "backward": {"rev-vdW-DF2_zero_point_change_to_the_top_eV": -0.05, "rev-vdW-DF2_prefactor_over_the_top_at_300_°C_per_s": "1.0e+13", "log10_rate_constant_per_s": {"rev-vdW-DF2": [2.2, 4.1, 5.5], "r²SCAN+rVV10": [1.7, 3.7, 5.1], "optB88-vdW": [0.5, 2.7, 4.3], "RPBE": [-1.6, 1.0, 2.8], "range": [3.8, 3.1, 2.7], "range_without_RPBE": [1.7, 1.4, 1.2]}}}, "in_rev-vdW-DF2": {"apart": {"COOH*": "O to 1 Ru; C to 1 Ru", "H*": "H to 3 Ru", "CO2*": "O to 2 Ru; C to 2 Ru; O to 1 Ru"}, "along_the_path": {"before": {"eV_against_the_top_on_the_structures_mesh": -0.7, "parting_O3–H4_Å": 1.0, "bonded": "O to 1 Ru; C to 1 Ru"}, "top": {"eV_against_the_top_on_the_structures_mesh": 0.0, "parting_O3–H4_Å": 1.37, "bonded": "O to 1 Ru (×2); C to 1 Ru; H to 1 Ru"}, "after": {"eV_against_the_top_on_the_structures_mesh": -0.42, "parting_O3–H4_Å": 2.4, "bonded": "O to 1 Ru (×2); C to 1 Ru; H to 3 Ru"}}, "at_the_top": {"bonds_to_the_slab_Å": {"O1–Ru(s)": [2.15], "C2–Ru(s)": [2.04], "O3–Ru(s)": [2.2], "H4–Ru(s)": [1.79]}, "own_bonds_Å": {"O1–C2": 1.27, "C2–O3": 1.34}, "bader_charge_e": -0.64, "bader_charges_e": {"O1": -1.08, "C2": 1.2, "O3": -0.99, "H4": 0.24}, "work_function_eV": {"the_layer_alone": 6.73, "with_it": 6.57}, "wavenumbers_cm-1": "1006i 180 248 278 314 365 495 685 810 999 1106 1331", "to_the_nearest_spectators_Å": ["H4–C(l) 2.03", "O1–C(l) 2.83", "O1–C(l) 3.14"], "structure_Å": "O1 0.00 0.00 1.26; C2 -0.84 -0.72 0.64; O3 -0.92 -2.03 0.95; H4 0.40 -2.38 0.84; Ru(s) 1.70 0.32 -0.01; Ru(s) -1.98 -0.13 -0.94; Ru(s) -1.67 -2.77 -0.98; Ru(s) 2.02 -2.44 0.07; C(l) 1.65 -3.85 1.50; C(l) 2.54 -1.24 1.50; C(l) -1.62 2.66 0.90"}}, "run_times": ["a search for a fragment's layers with the learned potential PET-MAD (136 atoms): 5,752 s on 16 vCPUs (AMD EPYC).", "anneals by molecular dynamics, and relaxations with a learned potential, and not DFT (104 atoms): 30 s on one shared H100.", "relaxations with a learned potential, and not DFT (104 atoms): 5 s on one shared H100.", "rev-vdW-DF2 relaxation of a slab in our DFT code, 5 runs (104 atoms): 296 to 638 s each on 16 vCPUs (AMD EPYC, Intel Xeon).", "rev-vdW-DF2 single point on a slab in our DFT code, with a search for lower electronic states, 4 runs (104 to 108 atoms): 49 to 660 s each on 16 vCPUs (AMD EPYC, Intel Xeon).", "a search for a fragment's poses with the learned potential PET-MAD (84 atoms): 868 s on 16 vCPUs (Intel Xeon).", "a search for a step's saddles with the learned potential PET-MAD, 2 runs (84 to 108 atoms): 915 to 2,029 s each on 16 vCPUs (AMD EPYC).", "a search for a fragment's poses among spectators with the learned potential PET-MAD (108 atoms): 1,029 s on 16 vCPUs (Intel Xeon).", "rev-vdW-DF2 search for a saddle and its ends in our DFT code, with the learned potential PET-MAD choosing the steps (108 atoms): 945 s on 16 vCPUs (AMD EPYC).", "r²SCAN+rVV10 single point on a slab in our DFT code, with a search for lower electronic states, 2 runs (104 to 108 atoms): 212 to 338 s each on 16 vCPUs (AMD EPYC, Intel Xeon).", "optB88-vdW single point on a slab in our DFT code, with a search for lower electronic states, 2 runs (104 to 108 atoms): 87 to 107 s each on 16 vCPUs (Intel Xeon).", "RPBE single point on a slab in our DFT code, with a search for lower electronic states, 2 runs (104 to 108 atoms): 60 to 89 s each on 16 vCPUs (AMD EPYC, Intel Xeon).", "rev-vdW-DF2 force constants of an adsorbate by finite differences in our DFT code (108 atoms): 588 s on 16 vCPUs (AMD EPYC)."]}